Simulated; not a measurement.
{"formula": "CaPuO2I", "space_group": "P2_1/m", "property": "altermagnetism and spin splitting", "method": {"name": "r²SCAN+U (U = 1 eV on Pu)", "program": "dft", "known_error": "Its classing of a given order agreed with a second analysis for all 137 antiferromagnets in our tests, so it is as sure as the calculated order and structure."}, "notes": ["The values leave out spin–orbit coupling.", "The remaining notes are on the crystal's structure and ground state.", "The moments on plutonium are the spins alone, without the orbital moment, which opposes the spin and is usually as large or larger. The real moments on plutonium, and their order, may be quite different, or they may vanish. With five 5f electrons plutonium's real moment is about 1 μB at most, and with six it is zero, so a larger spin here doesn't mean a larger real moment.", "With spin–orbit coupling a gap in r²SCAN+U is usually too narrow, so it needn't be nearer the real one than the gap without.", "r²SCAN+U can choose the wrong magnetic order, or give one to a crystal that really has none."], "caution": "The crystal's structure or ground state is in some doubt; see the notes after the results.", "values": {"is_altermagnet": false, "largest_spin_moment_within_a_sphere_μB": 4.19, "best_other_order_less_best_altermagnet_meV_per_magnetic_atom": -8.5}, "structure": {"cell": {"a": 7.1, "b": 4.243, "c": 7.977, "beta": 104.36}, "sites": [["Ca", "2e", 0.1318, 0.25, 0.4067], ["Pu", "2e", 0.1564, 0.25, 0.9052], ["O", "2e", 0.9736, 0.25, 0.1088], ["O", "2e", 0.9922, 0.25, 0.6352], ["I", "2e", 0.5327, 0.25, 0.263]], "relaxed_in": "r²SCAN+U (U = 1 eV on Pu)", "starting_structure": "a calculated one from the Open Quantum Materials Database"}, "ground_state": {"method": "r²SCAN+U", "program": "dft", "energy_above_hull_meV_per_atom": 9, "magnetic_order": "antiferromagnetic"}, "notes_on_the_results": {"notes": ["In the calculated order, spins are parallel out to 4.24 Å, and opposed in all of the Pu–Pu pairs at 5.19 Å and in all at 6.64 Å. The real crystal's pattern can be another.", "It isn't an altermagnet, since a translation takes one spin's atoms to the other's, which makes the two spins' bands the same at every k-point. Of the orders that were searched, the best altermagnet lies 8.5 meV per Pu higher. That compares the best order of each sort on the structure and k-points of the search's rougher runs, and so leaves out what each gains by relaxing.", "The remaining notes are on the crystal's structure and ground state.", "An order of the f orbitals shifts atoms by up to 0.03 Å, which is averaged out in the structure that is given."]}}